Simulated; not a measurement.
{"formula": "CsTbCdSe3", "space_group": "Cmcm", "property": "relaxed structure and ground state", "method": {"name": "revPBE", "program": "our DFT code", "in_general": "The crystal is relaxed with density functional theory in our DFT code, a plane-wave PAW code, using revPBE, a GGA functional, with spin. DFT starts from a learned potential's guess (PET-MAD or PET-OMat) where that lies near the starting structure, and from the starting structure too where the guess goes far. A few collinear magnetic orders are tried wherever a moment survives, and the relaxation keeps the starting symmetry unless such an order lowers it. All this is at 0 K, for perfectly ordered crystals, without zero-point energy, spin–orbit coupling, a Hubbard U or long-range dispersion forces.", "caveats": ["Holding 4f in the core can leave false steps in formation energy against La and Lu, which keep it in the valence. We haven't measured them in revPBE. A frozen 4f shell overstates the lanthanides' contraction. In our r²SCAN tests against measured cells, insulators' volumes were typically 2% too large with Pr or Nd and 1 to 2% too small with Dy to Tm, against 0.5% too large with Y, La or Lu.", "Our PAW files hold the 4f electrons of Tb in the core, as those of a trivalent ion, so its 4f moments and levels are left out unless a method treats that shell by name."]}, "notes": ["Tb is calculated as trivalent, with its 4f electrons held in the core, so their moment and levels are left out. Its PAW file is pslibrary's, regenerated by Quantum ESPRESSO 7.5's atomic code with an added f projector that was set by agreement with VASP.", "Holding 4f in the core can leave false steps in formation energy against La and Lu, which keep it in the valence. We haven't measured them in revPBE. A frozen 4f shell overstates the lanthanides' contraction. In our r²SCAN tests against measured cells, insulators' volumes were typically 2% too large with Pr or Nd and 1 to 2% too small with Dy to Tm, against 0.5% too large with Y, La or Lu."], "structure": {"cell": {"a": 4.367, "b": 16.82, "c": 11.373}, "sites": [["Cs", "4c", 0, 0.2552, 0.25], ["Tb", "4a", 0, 0, 0], ["Cd", "4c", 0, 0.5375, 0.25], ["Se", "4c", 0, 0.9408, 0.25], ["Se", "8f", 0, 0.3863, 0.5475]], "relaxed_in": "revPBE", "starting_structure": "a measured one from the Crystallography Open Database", "before_relaxation": {"space_group": "Cmcm", "cell": {"a": 4.261, "b": 15.832, "c": 11.11}, "sites": [["Cs", "4c", 0, 0.2574, 0.25], ["Tb", "4a", 0, 0, 0], ["Cd", "4c", 0, 0.5416, 0.25], ["Se", "4c", 0, 0.9402, 0.25], ["Se", "8f", 0, 0.3793, 0.546]]}}, "values": {"volume_Å3_per_atom": 34.8, "density_g_per_cm3": 5.1, "formation_energy_eV_per_atom": -1.346, "band_gap_eV": 2.13, "least_direct_gap_eV": 2.13, "magnetic_order_without_4f_moments": "none"}, "measured": ["Measured at 153 K: a = 4.261 Å, b = 15.832 Å and c = 11.110 Å (Mitchell et al., Inorganic Chemistry, 2003; COD 4313793). The relaxed volume is 11.5% larger. In the measured cell, the relaxed fractional coordinates put every atom within 0.12 Å of its measured place."], "notes_on_the_results": {"notes": ["Relaxed CsTbCdSe₃: space group Cmcm, 12 atoms in the primitive cell, 34.80 Å³ per atom, 5.10 g/cm³", "Neighbours: Cs has 8 Se (2 at 3.81, 4 at 3.97 and 2 at 4.04 Å). Tb has 6 Se (4 at 2.95 and 2 at 3.01 Å) [TbSe₆ octahedron, angles 85 to 95°]. Cd has 4 Se (2 at 2.64 and 2 at 2.72 Å) [CdSe₄ tetrahedron, angles 107 to 122°]. Se1 has 2 Cd at 2.72 Å (107° apart), 2 Tb at 3.01 Å and 2 Cs at 3.81 Å. Se2 has 1 Cd at 2.64 Å, 2 Tb at 2.95 Å and 3 Cs (2 at 3.97 and 1 at 4.04 Å). The shortest Tb–Cd distance is 3.64 Å.", "Formation energy: −1.346 eV per atom, from bcc Cs (space group Im-3m), hcp Tb (space group P6_3/mmc), hcp Cd (space group P6_3/mmc) and trigonal Se (space group P3_121).", "Magnetism: no moments survive from a start with parallel spins. Tb's 4f moment is left out, since its 4f electrons are held in the core.", "Band gap (revPBE): 2.13 eV, direct, at Γ."]}, "run_times": {"this_calculation": ["Our DFT code, revPBE single point, 2 runs (12 atoms): 13 s (120 k-points) and 20 s (24 k-points, spin-polarised) on 4 vCPUs (AMD EPYC).", "Our DFT code, revPBE relaxation (12 atoms, 24 k-points, 7 steps): 46 s on 4 vCPUs (AMD EPYC).", "Our DFT code, revPBE single point with band energies, 2 runs (12 atoms, 24 k-points): 12 s (bands at 4 k-points) and 28 s (bands at 48 k-points) on 4 vCPUs (AMD EPYC).", "Together these used 7.9 vCPU-minutes."]}}